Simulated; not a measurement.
{"formula": "Sc3Mg4Al", "space_group": "Immm", "property": "electron–phonon coupling and superconductivity", "method": {"name": "Harmonic phonons and their coupling to the electrons by linear response in r²SCAN, without spin–orbit coupling, and then the isotropic Eliashberg equations, with an assumed μ* of 0.13, the conventional value (arXiv:cond-mat/9604124), which we take at the phonons' root mean square energy", "program": "dft", "known_error": "In our tests on 39 superconductors it gave 0.3 to 5.5 times the measured transition temperature, and typically 1.3 times, on 20 its λ was typically 1.5 times the value inferred from experiment, and a few metals that hardly superconduct, or don't, got transitions of up to 12 K."}, "notes": ["The mesh of phonons stands for a supercell 15 Å wide. The electrons' smearing of 0.4 eV, with which the phonons were calculated, can hide a weak charge-density wave. For the sums over the Fermi surface, the phonons and their coupling were interpolated onto a much denser mesh.", "A transition temperature of zero means that none was found down to 0.1 K."], "caution": "Some of these results are doubtful; see the notes after them.", "values": {"electron_phonon_coupling_lambda": 0.26, "lambda_by_the_element_that_moves": {"Sc": 0.11, "Mg": 0.12, "Al": 0.03}, "three_lowest_branches_share_of_lambda_percent": 30, "most_strongly_coupled_share_of_the_zone_that_gives_half_of_lambda_percent": 46, "superconducting_temperature_K": 0.0, "superconducting_temperature_at_other_mu_star_K": {"0.10": 0, "0.16": 0}, "superconducting_temperature_anisotropic_K": 0.0, "sommerfeld_coefficient_with_phonon_enhancement_mJ_per_K2_per_mol_of_formula_units": 16, "states_of_both_spins_at_fermi_level_per_eV_per_atom": 0.68, "plasma_energy_eV": 3.3, "root_mean_square_fermi_speed_1e6_m_per_s": 0.37, "coupling_weighted_logarithmic_mean_phonon_energy_meV": 18, "coupling_weighted_root_mean_square_phonon_energy_meV": 22, "lambda_times_mean_square_phonon_energy_meV2": 120, "phonon_energy_below_which_half_of_lambda_lies_meV": 18, "highest_phonon_energy_meV": 38}, "structure": {"cell": {"a": 3.511, "b": 4.993, "c": 20.055}, "sites": [["Sc", "2a", 0, 0, 0], ["Sc", "4j", 0.5, 0, 0.3854], ["Mg", "4i", 0, 0, 0.2524], ["Mg", "4j", 0.5, 0, 0.1295], ["Al", "2c", 0.5, 0.5, 0]], "relaxed_in": "r²SCAN", "starting_structure": "a calculated one from the Alexandria database"}, "ground_state": {"method": "r²SCAN", "program": "dft", "energy_above_hull_meV_per_atom": 29, "magnetic_order": "none"}, "notes_on_the_results": {"notes": ["With an eighth of the points on the mesh for the Fermi surface, λ comes out within 1%. The full mesh's density of states is within 3% of the converged one. The phonons' own mesh wasn't refined. The phonons were calculated directly at none of the wavevectors that would double the primitive cell, so an instability there could be missed."]}, "run_times": {"this_property": ["r²SCAN single point, 2 runs (8 atoms): 4 s (64 k-points) and 19 s (512 k-points) on 4 vCPUs.", "r²SCAN relaxation (8 atoms, 288 k-points, 2 steps): 8 s on 16 vCPUs (Intel Xeon).", "r²SCAN DFPT electron–phonon coupling with its ground state, Boltzmann resistivity and Eliashberg equations (8 atoms, 120 k-points, 15-point q-mesh, 3,240-point fine k- and q-mesh): 16 min on 60 vCPUs (Intel Xeon).", "Together these used 17 vCPU-hours."]}}